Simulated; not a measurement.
{"formula": "CaGe(SO4)3", "space_group": "R3c", "property": "effective masses", "method": {"name": "r²SCAN without spin–orbit coupling or phonons, as the bare bands' conductivity masses, averaged over each edge's carriers at 300 K", "program": "The DFT code and BoltzTraP2 26.3.1", "known_error": "We have no test on bands as narrow as its holes', whose masses depend strongly on the functional, and whose real carriers often hop as small polarons, while in our tests the electrons' masses of 12 semiconductors were 8% off HSE06's."}, "notes": ["A carrier's mass is the harmonic mean over directions.", "The distance to the next band is the least at one k-point, among the states within 0.1 eV of the edge.", "The remaining notes are on the crystal's structure and ground state.", "The gap in r²SCAN is typically 20 to 30% too narrow, by our tests."], "caution": "Some of these results are doubtful; see the notes after them.", "values": {"electron_mass_mₑ": 0.45, "electron_masses_by_direction_mₑ": {"in the ab plane": 0.48, "along c": 0.41}, "electron_density_of_states_mass_mₑ": 0.45, "effective_density_of_conduction_states_at_300_K_per_cm3": 7.6e+18, "conduction_bottom_at": "Γ", "distance_to_the_next_conduction_band_eV": 3.04, "hole_mass_mₑ": 10, "hole_masses_by_direction_mₑ": {"in the ab plane": 19, "along c": 5.3}, "hole_density_of_states_mass_mₑ": 13, "effective_density_of_valence_states_at_300_K_per_cm3": 1.1e+21, "valence_top_at": "Γ", "distance_to_the_next_valence_band_eV": 0.0}, "structure": {"cell": {"a": 8.476, "c": 21.963}, "sites": [["Ca", "6a", 0, 0, -0.001], ["Ge", "6a", 0, 0, 0.2189], ["S", "18b", 0.0976, 0.3621, 0.2888], ["O", "18b", 0.0347, 0.2869, 0.9809], ["O", "18b", 0.1233, 0.2034, 0.2712], ["O", "18b", 0.1349, 0.482, 0.238], ["O", "18b", 0.2439, 0.4512, 0.3381]], "relaxed_in": "r²SCAN", "starting_structure": "a calculated one from the Materials Project"}, "ground_state": {"method": "r²SCAN", "program": "dft", "energy_above_hull_meV_per_atom": 4, "magnetic_order": "none"}, "notes_on_the_results": {"notes": ["Two bands meet at the valence top, to within 5 meV.", "A check of the slopes at some points suggests that the interpolation makes the holes about 12% too heavy.", "The remaining notes are on the crystal's structure and ground state.", "The crystal's relaxation moved far from the starting structure."]}, "run_times": {"this_property": ["r²SCAN single point with band energies, 5 runs (34 atoms, 3×3×3 k-mesh): from 16 s (bands at 19 k-points) to 1.7 min (bands at 320 k-points) on 16 vCPUs, summing to 5.6 min.", "r²SCAN single point with band energies (34 atoms, 3×3×3 k-mesh, bands at 3 k-points): 30 s on 4 vCPUs (AMD EPYC).", "BoltzTraP2, band interpolation and Boltzmann transport (34 atoms, 11 bands, 239 irreducible k-points): 9 s on 4 vCPUs (Intel Xeon).", "Together these used 92 vCPU-minutes."]}}